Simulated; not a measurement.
{"title": "Cl₂ breaking the Si–Si dimer bond of (*Si)₂(*SiH)SiH, on Si(100)-(2×1), with one H on each dimer atom", "sort": "cleavage of a dimer bond", "process": "chemical etching, by neutral molecules or atoms in a vacuum, with no ions, light or solvent", "equation": "(*Si)₂(*SiH)SiH + Cl₂(g) → (*Si)₂SiHCl + *SiHCl", "notation": "A star marks an atom that is bound to the rest of the solid, a dot a dangling bond, and (g) one molecule or atom in the gas.", "surface": "Si(100)-(2×1), with one H on each dimer atom.", "molecules": ["Cl₂, chlorine"], "series": [{"series": "A molecule breaks one of a surface atom's bonds (the proton's relay: none; the surface: Si(100)-(2×1), with one H on each dimer atom; the site: 1; the bond: to *SiH (a dimer bond); the atom's end groups: H; the atom's bonds to the solid: 3)", "what_changes": "the etchant", "here": "Cl₂"}, {"series": "A molecule breaks one of a surface atom's bonds (the etchant: Cl₂; the proton's relay: none; the surface: Si(100)-(2×1), with one H on each dimer atom; the site: 1; the atom's end groups: H; the atom's bonds to the solid: 3; the kind of bond: one to the solid)", "what_changes": "the bond", "here": "to *SiH (a dimer bond)"}, {"series": "A molecule breaks one of a surface atom's bonds (the etchant: Cl₂; the proton's relay: none; the surface: Si(100)-(2×1), with one H on each dimer atom; the site: 1; the bond: to *SiH (a dimer bond); the atom's bonds to the solid: 3)", "what_changes": "the atom's end groups", "here": "H"}, {"series": "A molecule breaks one of a surface atom's bonds (the etchant: Cl₂; the proton's relay: none; the atom's end groups: H; the atom's bonds to the solid: 3; the kind of bond: one to the solid)", "what_changes": "the surface and its site, and where an atom has unlike bonds the one that breaks", "here": "Si(100)-(2×1), with one H on each dimer atom; site 1; (*Si)₂(*SiH)SiH; bond to *SiH (a dimer bond)"}], "method": {"slab": "The slab was cut from the bulk crystal, with 7 atomic layers and an H-capped back. The lowest 2 layers and their H are held. For this record DFT relaxed all but the 32 held atoms of the slab's 80 (Si₅₆H₂₄), in a periodic cell of 10.87 by 10.87 Å at 90° (1.18 nm²) that is 27.5 Å high.", "dft": "Plane-wave PAW DFT, with a cutoff of 510 eV (around which the plane waves fade out), a 2×2 mesh of k-points shifted from Γ by 0.5 and 0.5 of a step, Gaussian smearing of 0.01 eV and a dipole correction. Each gas is one molecule in a box, at the same cutoff. Structures were converged on r²SCAN+rVV10's own forces, to 0.03 eV/Å unless a doubt says otherwise, by our optimiser, in which a learned potential only chooses the next point. Each energy is then a single point with a search for lower electronic states, magnetic ones included. The values in HSE06-D3(BJ), rev-vdW-DF2 and RPBE are such single points on r²SCAN+rVV10's structures, and not those methods' own minima or saddles. RPBE has no dispersion term, so can put a state that dispersion binds, as it does a large adsorbed molecule, far too high.", "search": "Paths were searched with the potential PET-MAD (PET-MAD-S 1.6, learned from r²SCAN without spin), with D3(BJ) added. From 1 choice of reacting atoms it relaxed 99 poses with the bonds half made, tried to climb from 9 of them to saddles, and drove the bonds from 10 other starts, and found 10 paths, repeats included. The lowest paths, if any, were then tried in DFT. Each saddle has a negative curvature in DFT, and was followed down on both sides. A lower path, or another reaction altogether, may exist. Any barrier between the gas and the path's start wasn't searched for in DFT. Beside those counts, a second search from 24 new starts, with another learned potential, offered DFT no further path. Paths that begin after some other reaction were refused. The lowest product was also sought by a second search, from new starts. Products with no other broken bond were also sought from every side of the bond. DFT also relaxed an adsorbed form that an earlier search had met on this surface, for this step or another. That gave the adsorbed complex. The searches for paths gave DFT none of this step. In a further try DFT led the etchant to the bond along 2 open lines, which PET-MAD had helped to choose. It also started again from 1 saddle of earlier searches, with the product at any like bond now counting. On a line, one of the etchant's atoms was held near points 0.2 Å apart while the rest relaxed roughly, and was then let go. Saddles were sought freely from the humps of any line that ended as asked. Of 3 starts, 1 gave the step's new bonds with no other change, and none took the etchant to another atom or bond. The path that is given came from that try.", "clusters": "A value “on a cluster” is the slab's in HSE06-D3(BJ), plus the named method's less HSE06-D3(BJ)'s on H14Cl2Si9, which is cut from each structure around the reacting atoms, with H on its 12 cut bonds. A gas is its own cluster. Those runs are the DFT code's, all-electron and scalar-relativistic, with the functionals in x2c-TZVPPall with added diffuse functions, and with no counterpoise correction. CCSD(T) is on restricted Hartree–Fock orbitals, with a frozen core and frozen natural orbitals, in x2c-TZVPPall, and MP2 adds the step to x2c-QZVPPall with diffuse functions, without extrapolating. Whatever the cluster leaves out, such as most of a molecule's binding by dispersion, stays the hybrid's. As a test of the cut, the change from r²SCAN+rVV10 to HSE06-D3(BJ) in the barrier differs by 0.05 eV between cluster and slab, or 13% of that value. The lowest product has a cluster of its own, around its reacting atoms and any other changed bonds, which is cut from the surface before the step too. No test of that cut is given.", "zero_point_terms": "They are harmonic, from the vibrations of 10 atoms at and around the reacting bonds, with all the others held.", "warnings": "The optimiser's points go through the program's interface for dynamics, which can warn of a trajectory's energy whenever the search jumps to an unrelated structure. A real change of electronic state at a given structure shows against its single point, and is then listed as a doubt."}, "known_errors": ["Where 17 saddles from the same search were set against experiments, mostly for small molecules on silicon and metals, r²SCAN+rVV10's energy from the gas was off by 0.38 eV on average (70% of their mean size), and too low in 16. Against seven measured activation energies of eliminations from silanes, halodisilanes and germanes in the gas, r²SCAN+rVV10 with zero-point terms was off by 0.18 eV on average (8%), and missed our mark on the changes between like reactions (0.28 eV off, or about 100% of their mean size). On those molecules ωB97M-V (7%) and CCSD(T) (5%) met our marks. The highest step of one atom's removal didn't predict the measured activation energies of eight whole etches of Si and SiO₂, and missed our mark. Three of those, all by halogens or their atoms, had a stage for which no path to a stable product was found, and the other five were off by 0.8 eV on average (about 80%).", "In a random 44 steps with a whole barrier, a harder search from another seed moved that by a mean 0.04 eV (3%), and lowered no highest saddle by over 0.05 eV, but in two it found only a barrier 0.3 or 0.5 eV (5 or 48%) higher. Of eight with a partial or stray path, it lowered one by 1.05 eV (75% of those barriers' mean). Of 11 with no barrier, it gave a saddle in one. ", "Energies are electronic ones, extrapolated to no smearing, with no zero-point, thermal or entropy terms and no spin–orbit coupling. They hold for this slab and coverage, and the slab's size wasn't varied for this case."], "doubts": ["In this step both of the molecule's halves form new bonds. A step in which one atom is taken and the rest escapes as a radical wasn't searched, and may be easier.", "This is the flat monohydride, whereas a wafer that was last cleaned in HF is rougher and richer in H."], "reacting_bonds": {"mechanism_searched": "The reacting Si atom gains Cl, and the Si atom from which it parts gains Cl.", "site_and_mechanism": "directly", "bonds_to_form": ["Si49–Cl81", "Si52–Cl82"], "bonds_to_break": ["Cl81–Cl82", "Si49–Si52"]}, "outcome": "One saddle was found on the path. At the saddle the atoms of one new bond are still 4.7 Å apart. The molecule's second half reaches its atom only as the structure relaxes, on a stretch where no other spin state was tried. It may well land elsewhere, or escape.", "values": [{"quantity": "barrier", "definition": "The energy of the saddle less that of the adsorbed complex. The path itself starts 0.05 eV above the latter, and no barrier between those two was calculated.", "eV": {"r²SCAN+rVV10": 0.35, "CCSD(T) on a cluster": 0.74, "HSE06-D3(BJ)": 0.56, "rev-vdW-DF2": 0.27, "RPBE": 0.39, "ωB97M-V on a cluster": 0.82}, "agreement": "The slab's 3 methods with dispersion span 0.29 eV, or 83% of r²SCAN+rVV10's value.", "zero_point_term_to_add_eV": {"r²SCAN+rVV10": 0.0}}, {"quantity": "saddle's energy from the gas", "definition": "The energy of the saddle less that of the reactants apart. It's negative where the saddle lies below the gas's level.", "eV": {"r²SCAN+rVV10": 0.09, "CCSD(T) on a cluster": 0.53, "HSE06-D3(BJ)": 0.27, "rev-vdW-DF2": -0.02, "RPBE": 0.5, "ωB97M-V on a cluster": 0.63}, "agreement": "The slab's 3 methods with dispersion lie on both sides of zero, and span 0.29 eV. RPBE, without dispersion, has the same sign as r²SCAN+rVV10.", "zero_point_term_to_add_eV": {"r²SCAN+rVV10": 0.0}}, {"quantity": "reverse barrier", "definition": "The energy of the saddle less that of the path's end.", "eV": {"r²SCAN+rVV10": 3.58, "CCSD(T) on a cluster": 4.05, "HSE06-D3(BJ)": 3.76, "rev-vdW-DF2": 3.22, "RPBE": 3.1, "ωB97M-V on a cluster": 4.23}, "agreement": "The slab's 3 methods with dispersion span 0.54 eV, or 15% of r²SCAN+rVV10's value.", "zero_point_term_to_add_eV": {"r²SCAN+rVV10": -0.06}}, {"quantity": "largest rise", "definition": "Each method's own largest rise from one state to a later one, between the reactants and the products, among the states that it calculated. In r²SCAN+rVV10 it's from the adsorbed complex to the saddle.", "eV": {"r²SCAN+rVV10": 0.35, "CCSD(T) on a cluster": 0.74, "HSE06-D3(BJ)": 0.56, "rev-vdW-DF2": 0.27, "RPBE": 0.5, "ωB97M-V on a cluster": 0.82}, "agreement": "The slab's 3 methods with dispersion span 0.29 eV, or 83% of r²SCAN+rVV10's value.", "zero_point_term_to_add_eV": {"r²SCAN+rVV10": 0.0}}, {"quantity": "adsorption energy", "definition": "The energy of the adsorbed complex less that of the reactants apart. It's negative where the gas binds, before it reacts. Only places near the reacting sites were searched.", "eV": {"r²SCAN+rVV10": -0.26, "CCSD(T) on a cluster": -0.21, "HSE06-D3(BJ)": -0.29, "rev-vdW-DF2": -0.29, "RPBE": 0.11, "ωB97M-V on a cluster": -0.19}, "agreement": "The slab's 3 methods with dispersion agree on the sign, and span 0.03 eV, or 12% of r²SCAN+rVV10's value. RPBE, without dispersion, has the opposite sign to r²SCAN+rVV10.", "zero_point_term_to_add_eV": {"r²SCAN+rVV10": 0.01}}, {"quantity": "reaction energy", "definition": "The energy of the path's end less that of the reactants apart. It's negative where the step releases energy. The product is the minimum in which this path ends, and may not be the lowest.", "eV": {"r²SCAN+rVV10": -3.49, "CCSD(T) on a cluster": -3.52, "HSE06-D3(BJ)": -3.49, "rev-vdW-DF2": -3.24, "RPBE": -2.61, "ωB97M-V on a cluster": -3.6}, "agreement": "The slab's 3 methods with dispersion agree on the sign, and span 0.25 eV, or 7% of r²SCAN+rVV10's value. RPBE, without dispersion, has the same sign as r²SCAN+rVV10.", "zero_point_term_to_add_eV": {"r²SCAN+rVV10": 0.06}}, {"quantity": "reaction energy to the lowest product found", "definition": "The same equation's energy, to the lowest product found, which was built from another halogen's product of this step, and relaxed by DFT. No path to that product was calculated. This case's series take this value. Its route or site: directly. In it Si49 is bonded to H73, Cl81, Si48 and Si41; Si52 is bonded to H76, Cl82, Si43 and Si44; Cl81 is bonded to Si49; Cl82 is bonded to Si52.", "eV": {"r²SCAN+rVV10": -3.66, "CCSD(T) on a cluster": -3.69, "HSE06-D3(BJ)": -3.66, "rev-vdW-DF2": -3.39, "RPBE": -2.75, "ωB97M-V on a cluster": -3.77}, "agreement": "The slab's 3 methods with dispersion agree on the sign, and span 0.27 eV, or 7% of r²SCAN+rVV10's value. RPBE, without dispersion, has the same sign as r²SCAN+rVV10."}], "rate_constants": {"about": "log₁₀ of rates in s⁻¹ over one saddle at one site, by harmonic transition-state theory. Each takes its method's energies, and r²SCAN+rVV10's quantum vibrations of the atoms that the zero-point terms cover, with those under 50 cm⁻¹ raised to that. The spread is that of the methods with dispersion. It isn't the whole error, since tunnelling, other paths, anharmonic motion and the other atoms' entropy are left out. None is given where a barrier is too low for the theory, or from a molecule that the method binds by under 3kT. They haven't been checked against measurements, and aren't rates of growth or etching.", "tables": [{"of": "From the gas over the saddle. It's for a free site and an ideal gas at 1 Torr, and holds while adsorbed molecules mostly desorb again. None is given where they would mostly fill the site.", "rates": [{"celsius": 25, "log10_per_second": {"r²SCAN+rVV10": 0.7, "CCSD(T) on a cluster": -6.9, "HSE06-D3(BJ)": -2.4, "rev-vdW-DF2": 2.4, "RPBE": -6.3, "ωB97M-V on a cluster": -8.5}, "spread_in_decades": 10.9}, {"celsius": 250, "log10_per_second": {"r²SCAN+rVV10": 1.7, "CCSD(T) on a cluster": -2.6, "HSE06-D3(BJ)": -0.1, "rev-vdW-DF2": 2.6, "RPBE": -2.3, "ωB97M-V on a cluster": -3.6}, "spread_in_decades": 6.2}, {"celsius": 600, "log10_per_second": {"r²SCAN+rVV10": 2.3, "CCSD(T) on a cluster": -0.3, "HSE06-D3(BJ)": 1.2, "rev-vdW-DF2": 2.9, "RPBE": -0.1, "ωB97M-V on a cluster": -0.8}, "spread_in_decades": 3.7}]}, {"of": "From the adsorbed complex over the saddle. The molecule can desorb instead, so this doesn't rank gases by how readily they react.", "rates": [{"celsius": 25, "log10_per_second": {"r²SCAN+rVV10": 6.4, "CCSD(T) on a cluster": -0.3, "HSE06-D3(BJ)": 2.8, "rev-vdW-DF2": 7.7, "RPBE": null, "ωB97M-V on a cluster": -1.7}, "spread_in_decades": 9.4}, {"celsius": 250, "log10_per_second": {"r²SCAN+rVV10": 9.0, "CCSD(T) on a cluster": 5.2, "HSE06-D3(BJ)": 7.0, "rev-vdW-DF2": 9.7, "RPBE": null, "ωB97M-V on a cluster": 4.4}, "spread_in_decades": 5.3}, {"celsius": 600, "log10_per_second": {"r²SCAN+rVV10": 10.4, "CCSD(T) on a cluster": null, "HSE06-D3(BJ)": 9.1, "rev-vdW-DF2": 10.8, "RPBE": null, "ωB97M-V on a cluster": null}}]}, {"of": "Backwards from the path's end over the saddle.", "rates": [{"celsius": 25, "log10_per_second": {"r²SCAN+rVV10": -47.0, "CCSD(T) on a cluster": -55.0, "HSE06-D3(BJ)": -50.0, "rev-vdW-DF2": -40.9, "RPBE": -38.9, "ωB97M-V on a cluster": -58.0}, "spread_in_decades": 17.1}, {"celsius": 250, "log10_per_second": {"r²SCAN+rVV10": -21.1, "CCSD(T) on a cluster": -25.7, "HSE06-D3(BJ)": -22.9, "rev-vdW-DF2": -17.7, "RPBE": -16.6, "ωB97M-V on a cluster": -27.4}, "spread_in_decades": 9.7}, {"celsius": 600, "log10_per_second": {"r²SCAN+rVV10": -7.4, "CCSD(T) on a cluster": -10.1, "HSE06-D3(BJ)": -8.4, "rev-vdW-DF2": -5.3, "RPBE": -4.6, "ωB97M-V on a cluster": -11.1}, "spread_in_decades": 5.8}]}]}, "states": {"about": "All of these are r²SCAN+rVV10's, unless a key names another method. An atom's number is its place in the cell, and a bonded neighbour is any atom within about 1.3 times the sum of the covalent radii, which at a saddle can be a mere contact. Energies count from the surface before the step, with any arriving gas far away. An imaginary wavenumber is from DFT's curvature along a direction that the optimiser's model gave, so its size is a lower limit. Stiff vibrations are the harmonic ones above 1300 cm⁻¹, of the atoms around the reacting bonds alone. Bader's charges are left out where their basins were doubtful, and on a slab with covalent bonds between like atoms, where their signs can mislead. Löwdin's are on another scale, and are too positive by the electrons that their orbitals miss, as their mean shows. A slab's gap and edges are those of the whole thin slab at its k-points, surface states and underside included, so they aren't the material's own. Those points omit Γ, so they can overstate even the slab's gap, and serve only to compare states. Where a molecule has no bound empty level, its LUMO is a state of its box. The dipole is the whole cell's, and is positive where its positive end is on top.", "in_order": [{"state": "the surface before the step", "is": "a minimum", "lengths_Å": {"Si49–Si52": 2.41}, "stiff_vibrations_per_cm": [2155, 2162], "bonded_neighbours_Å": {"Si49": "H73 1.49, Si41 2.36, Si48 2.36, Si52 2.41", "Si52": "H76 1.49, Si43 2.36, Si44 2.36, Si49 2.41"}, "loewdin_charges_e": {"Si49": 0.15, "Si52": 0.15, "mean of all atoms": 0.04}, "gap_eV": {"r²SCAN+rVV10": 1.69, "HSE06-D3(BJ)": 2.12}, "band_edges_from_the_vacuum_eV": {"r²SCAN+rVV10": {"highest_filled": -5.24, "lowest_empty": -3.56}, "HSE06-D3(BJ)": {"highest_filled": -5.49, "lowest_empty": -3.37}}, "dipole_e_Å": 0.04}, {"state": "the arriving gas", "is": "a molecule of Cl₂", "lengths_Å": {"Cl81–Cl82": 1.99}, "bonded_neighbours_Å": {"Cl81": "Cl82 1.99", "Cl82": "Cl81 1.99"}, "loewdin_charges_e": {"Cl81": 0.05, "Cl82": 0.05, "mean of all atoms": 0.05}, "homo_lumo_gap_eV": {"r²SCAN+rVV10": 3.47, "HSE06-D3(BJ)": 4.75}}, {"state": "the adsorbed complex", "is": "a minimum off the path, the lowest that was found with the gas whole, which may lie at another site", "energy_eV": -0.26, "lengths_Å": {"Cl81–Cl82": 2.03, "Cl82–H73": 2.17, "Cl82–Si49": 3.34}, "stiff_vibrations_per_cm": [2024, 2161], "bonded_neighbours_Å": {"Si49": "H73 1.51, Si48 2.35, Si41 2.35, Si52 2.41", "H73": "Si49 1.51", "Cl81": "Cl82 2.03", "Cl82": "Cl81 2.03"}, "loewdin_charges_e": {"Si49": 0.17, "H73": -0.05, "Cl81": -0.01, "Cl82": 0.03, "mean of all atoms": 0.04}, "gap_eV": {"r²SCAN+rVV10": 1.29, "HSE06-D3(BJ)": 1.96}, "dipole_e_Å": -0.08}, {"state": "the path's start", "is": "a minimum", "energy_eV": -0.21, "lengths_Å": {"Si49–Cl81": 3.65, "Si52–Cl82": 5.44, "Cl81–Cl82": 2.0, "Si49–Si52": 2.41}}, {"state": "the saddle", "is": "a saddle", "energy_eV": 0.09, "lengths_Å": {"Si49–Cl81": 2.61, "Si52–Cl82": 4.68, "Cl81–Cl82": 2.25, "Si49–Si52": 2.68}, "angles_deg": {"Cl82–Cl81–Si49": 149, "Si52–Si49–Cl81": 59, "Cl81–Cl82–Si52": 17, "Si49–Si52–Cl82": 73}, "imaginary_wavenumber_per_cm": 137, "stiff_vibrations_per_cm": [2174, 2177], "bonded_neighbours_Å": {"Si49": "H73 1.49, Si48 2.36, Si41 2.38, Cl81 2.61", "Si52": "H76 1.49, Si43 2.36, Si44 2.38, Cl81 2.62", "Cl81": "Cl82 2.25, Si49 2.61, Si52 2.62", "Cl82": "Cl81 2.25"}, "loewdin_charges_e": {"Si49": 0.23, "Si52": 0.24, "Cl81": 0.0, "Cl82": -0.22, "mean of all atoms": 0.04}, "gap_eV": {"r²SCAN+rVV10": 1.01, "HSE06-D3(BJ)": 1.46}, "dipole_e_Å": -0.47}, {"state": "the path's end", "is": "a minimum", "energy_eV": -3.49, "lengths_Å": {"Si49–Cl81": 2.06, "Si52–Cl82": 2.07, "Cl81–Cl82": 3.29, "Si49–Si52": 4.58}, "stiff_vibrations_per_cm": [2146, 2163], "bonded_neighbours_Å": {"Si49": "H73 1.49, Cl81 2.06, Si41 2.34, Si48 2.34", "Si52": "H76 1.49, Cl82 2.07, Si43 2.35, Si44 2.35", "Cl81": "Si49 2.06", "Cl82": "Si52 2.07"}, "loewdin_charges_e": {"Si49": 0.49, "Si52": 0.49, "Cl81": -0.23, "Cl82": -0.23, "mean of all atoms": 0.04}, "gap_eV": {"r²SCAN+rVV10": 1.71, "HSE06-D3(BJ)": 2.15}, "dipole_e_Å": -0.18}]}, "structures": {"about": "Positions in Å of the reacting groups and the atoms that hold them, with the vacuum along +z. The minima and saddles are r²SCAN+rVV10's. The slab is periodic in its plane, so two bonded atoms may be printed a cell apart.", "the path's start": "Si41 4.16 6.72 13.72; Si43 4.00 1.43 13.74; Si44 6.72 4.16 13.72; Si48 1.43 4.00 13.74; Si49 3.23 4.94 14.94; Si52 4.94 3.23 14.94; H73 2.87 5.35 16.33; H76 5.35 2.87 16.33; Cl81 2.85 2.80 17.88; Cl82 1.63 1.64 18.95", "the saddle": "Si41 4.20 6.70 13.69; Si43 3.99 1.43 13.75; Si44 6.70 4.20 13.69; Si48 1.43 3.99 13.75; Si49 3.13 5.02 15.01; Si52 5.03 3.13 15.00; H73 2.64 5.81 16.17; H76 5.80 2.65 16.17; Cl81 3.21 3.22 16.89; Cl82 2.24 2.22 18.65", "the path's end": "Si41 4.13 6.78 13.72; Si43 4.01 1.38 13.75; Si44 6.77 4.14 13.75; Si48 1.38 4.02 13.72; Si49 2.54 5.62 14.99; Si52 5.77 2.38 14.95; H73 1.53 6.62 15.44; H76 6.82 1.33 14.79; Cl81 3.33 4.82 16.72; Cl82 5.65 2.50 17.01"}, "run_times": ["search for the step's paths with the learned potential PET-MAD and D3(BJ), 2 runs (82 atoms): 806 to 2,181 s each on 16 vCPUs (AMD EPYC, Intel Xeon).", "starts for a second search with the learned potential PET-MAD and D3(BJ), 2 runs (82 atoms): 136 to 294 s each on 8 vCPUs (AMD EPYC, Intel Xeon).", "searches for saddles and their ends with a learned potential, and not DFT, 2 runs (82 atoms): 77 to 244 s each on one shared H100.", "r²SCAN+rVV10 relaxation, with the learned potential PET-MAD choosing the steps, 13 runs (80 to 82 atoms): 22 to 86 s each on 16 vCPUs (AMD EPYC, AMD EPYC 9755, Intel Xeon, Intel Xeon 6975P-C).", "r²SCAN+rVV10 single point, with a search for lower electronic states, 18 runs (80 to 82 atoms): 44 to 138 s each on 16 vCPUs (AMD EPYC, AMD EPYC 9755, Intel Xeon, Intel Xeon 6975P-C).", "r²SCAN+rVV10 relaxation of a molecule in the DFT code, with the learned potential PET-MAD choosing the steps (2 atoms): 10 s on 8 vCPUs (AMD EPYC).", "r²SCAN+rVV10 single point of a molecule in the DFT code, with a search for lower electronic states (2 atoms): 13 s on 8 vCPUs (AMD EPYC).", "r²SCAN+rVV10 search for saddles and their ends in the DFT code, with the learned potential PET-MAD choosing the steps, 2 runs (82 atoms): 668 to 4,412 s each on 16 vCPUs (AMD EPYC).", "search for the lowest product with the learned potential PET-MAD and D3(BJ) (82 atoms): 258 s on 16 vCPUs (AMD EPYC).", "rev-vdW-DF2 single point of a molecule in the DFT code, with a search for lower electronic states (2 atoms): 9 s on 8 vCPUs (AMD EPYC).", "RPBE single point of a molecule in the DFT code, with a search for lower electronic states (2 atoms): 5 s on 8 vCPUs (AMD EPYC).", "HSE06-D3(BJ) single point of a molecule in the DFT code, with a search for lower electronic states (2 atoms): 9 s on 8 vCPUs (AMD EPYC).", "ωB97M-V single point of a molecule in the DFT code, with a search for lower electronic states (2 atoms): 19 s on 8 vCPUs (AMD EPYC).", "rev-vdW-DF2 single point, with a search for lower electronic states, 4 runs (80 to 82 atoms): 30 to 89 s each on 16 vCPUs (AMD EPYC, AMD EPYC 9755).", "RPBE single point, with a search for lower electronic states, 4 runs (80 to 82 atoms): 25 to 55 s each on 16 vCPUs (AMD EPYC, AMD EPYC 9755, Intel Xeon 6975P-C).", "HSE06-D3(BJ) single point, with a search for lower electronic states, 2 runs (80 to 82 atoms): 14 to 19 s each on one H200.", "ωB97M-V single point, with a search for lower electronic states, 2 runs (80 to 82 atoms): 29 to 39 s each on one H200.", "r²SCAN+rVV10 force constants by finite differences in the DFT code, 9 runs (80 to 82 atoms): 174 to 706 s each on 16 vCPUs (AMD EPYC, Intel Xeon 6975P-C).", "r²SCAN+rVV10 force constants by finite differences in the DFT code (2 atoms): 23 s on 8 vCPUs (AMD EPYC).", "HSE06-D3(BJ) single point, with a search for lower electronic states, 2 runs (82 atoms): 16 to 22 s each on one H100.", "ωB97M-V single point, with a search for lower electronic states, 2 runs (82 atoms): 37 s each on one H100.", "rev-vdW-DF2 single points on 3 structures in the DFT code, with a search for lower electronic states, 2 runs (82 atoms): 246 to 289 s each on 16 vCPUs (AMD EPYC 9755, Intel Xeon Platinum 8488C).", "RPBE single points on 3 structures in the DFT code, with a search for lower electronic states, 2 runs (82 atoms): 199 to 205 s each on 16 vCPUs (AMD EPYC 9755).", "HSE06-D3(BJ) single points on 3 structures in the DFT code, with a search for lower electronic states, 2 runs (82 atoms): 47 s each on one H100.", "single points of a molecule or a capped cluster in HSE06-D3(BJ), ωB97M-V, r²SCAN+rVV10, in a triple-zeta basis, in the DFT code, 7 runs (2 to 25 atoms): 3 to 97 s each on 8 vCPUs (AMD EPYC, AMD EPYC 9755, Intel Xeon).", "CCSD(T) of a molecule or a capped cluster in a triple-zeta basis, with MP2 in a quadruple-zeta one, in the DFT code, 6 runs (23 to 25 atoms): 66 to 289 s each on 32 vCPUs (AMD EPYC, AMD EPYC 9755).", "CCSD(T) of a molecule or a capped cluster in a triple-zeta basis, with MP2 in a quadruple-zeta one, in the DFT code (2 atoms): 4 s on 8 vCPUs (AMD EPYC).", "search for open lines to the bond with the learned potential PET-MAD and D3(BJ) (82 atoms): 361 s on 16 vCPUs (Intel Xeon).", "r²SCAN+rVV10 search for a direct attack in the DFT code, with the learned potential PET-MAD choosing the steps, 3 runs (82 atoms): 230 to 377 s each on 16 vCPUs (AMD EPYC, Intel Xeon).", "first guesses at the step's saddles with the learned potential PET-MAD and D3(BJ) (82 atoms): 222 s on 16 vCPUs (AMD EPYC).", "relaxations with a learned potential, and not DFT (82 atoms): 25 s on one shared H100.", "checks of the proposed structures with the learned potential PET-MAD and D3(BJ) (82 atoms): 18 s on 8 vCPUs (AMD EPYC).", "search for an intact product with the learned potential PET-MAD and D3(BJ) (82 atoms): 191 s on 16 vCPUs (Intel Xeon)."]}